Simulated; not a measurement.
{"formula": "YAu2Al2", "space_group": "P4/nmm", "property": "plasma frequency and Fermi velocity", "method": {"name": "r²SCAN", "program": "The DFT code and BoltzTraP2 26.3.1", "known_error": "In our tests on 28 metals, its plasma frequencies missed the measured ones by 13% in the median and were mostly too high, most of all in the magnets Fe and FeSn, at 1.7 and 2.6 times the measured."}, "notes": ["BoltzTraP2 interpolated the bands from 1672 irreducible k-points. The sums over the Fermi surface are at 300 K, without spin–orbit coupling. The plasma frequency is Drude's, unscreened. All electrons are taken to have one mean free path λ, which isn't calculated. Correlations that make electrons heavier are left out."], "structure": {"origin_choice": 2, "cell": {"a": 4.31, "c": 10.477}, "sites": [["Y", "2c", 0.25, 0.25, 0.249], ["Au", "2a", 0.75, 0.25, 0], ["Au", "2c", 0.25, 0.25, 0.6335], ["Al", "2b", 0.75, 0.25, 0.5], ["Al", "2c", 0.25, 0.25, 0.8681]], "relaxed_in": "r²SCAN", "starting_structure": "a calculated one from the Alexandria database"}, "values": {"plasma_frequency_eV": 5.53, "rms_fermi_velocity_1e5_m_per_s": 7.47, "resistivity_times_mean_free_path_1e-16_ohm_m2": 12.6, "lowest_plasma_frequency_eV": 4.59, "highest_plasma_frequency_eV": 5.94, "resistivity_times_mean_free_path_along_best_axis_1e-16_ohm_m2": 10.9, "resistivity_times_mean_free_path_along_worst_axis_1e-16_ohm_m2": 18.2}, "ground_state": {"method": "r²SCAN", "program": "dft", "energy_above_hull_meV_per_atom": 0, "magnetic_order": "none"}, "notes_on_the_results": {"notes": ["The plasma frequency is 5.94 eV in the ab plane and 4.59 along c, with a root mean square of 5.53. On their own k-mesh, these sums have 0.41 states per eV and atom at the Fermi level.", "The resistivity times λ is 10.9 × 10⁻¹⁶ Ω m² in the ab plane and 18.2 along c, with a harmonic mean of 12.6."]}, "run_times": {"this_property": ["r²SCAN single point with band energies (10 atoms, 256 k-points, bands at 50 k-points): 14 s on 4 vCPUs (AMD EPYC).", "r²SCAN single point with band energies, 9 runs (10 atoms, 256 k-points): from 7 s (bands at 252 k-points) to 18 s (bands at 836 k-points) on 16 vCPUs (AMD EPYC), summing to 1.9 min.", "BoltzTraP2, band interpolation and Boltzmann transport, 5 runs (10 atoms, 6 bands): from 7 s (50 irreducible k-points) to 30 s (1,672 irreducible k-points) on 4 vCPUs (Intel Xeon), summing to 67 s.", "Together these used 36 vCPU-minutes."]}}